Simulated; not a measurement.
{"material": "amorphous SiO₂/largely crystalline HfO₂ with an oxide layer of 50% Ba and 50% Te", "family": "dipole layers between amorphous silica and largely crystalline hafnia", "design": {"dopant": "Te", "codopant": "Ba", "share": 50}, "added_cations_1e14_per_cm2": {"Ba": 3.63, "Te": 3.63}, "method": "Learned potentials made this structure. NEP89 quenched the two films, and PET-MAD relaxed them, and then, with every mass set to 25 u, melted the middle of the stack at 5000 K, held it at 3200 K for 4.5 ps, cooled it to 1400 K in 9 ps and then to 100 K, and relaxed it. r²SCAN at 500 eV (PAW, Γ point, dipole correction) then relaxed it for up to 12 steps, towards 0.12 eV/Å. Atoms tagged 0 stayed where the potentials put them, and those tagged 2 moved as one body. The undoped stacks' and crystalline oxides' values were calculated beforehand in the DFT code, with the same PAW files. A threshold shift is the vacuum step of a blank, which is the same stack with a layer of HfO₂, less this stack's.", "check_against_measurements": "This method missed its check: for six elements, differences between mean shifts were 0.32 V off, where 0.25 was allowed and predicting no change gives 0.44. That supports a large change's direction, and not its size. The other quantities are unchecked. No measured shift was compared for Ba. No measured shift was compared for Te.", "limits": "There is no silicon channel, gate metal or fixed charge, and the layer was put at the interface by hand. The potentials have no explicit long-range electrostatics. PET-MAD's energies favour large dipoles more than r²SCAN's do, so it probably exaggerates differences between layers. The slab's free faces can set its gap. The melt's height is fixed by an assumed volume for each oxide, which the added thickness mostly repeats.", "note": "This is one small glass. Its step scatters from glass to glass by 0.6 to 1.2 V, depending on the layer, so only the mean of many is a prediction. A state's shares are as the DFT code divides it among the atoms, and another division would give other shares.", "zero_of_the_shifts": "The blank only adds HfO₂ to HfO₂, which should shift nothing, yet its vacuum step lies 0.26 ± 0.05 V from that of the stack with no layer, for an unknown cause. So the zero of these shifts is unsure by about that much, and those from the blank were mostly more negative than the measured ones.", "threshold_shift_of_all_cells_V": {"mean": -1.042, "standard_error": 0.08, "cells": 127, "mean_from_the_stack_with_no_layer": -0.766}, "r2SCAN": {"vacuum_step_hafnia_less_silica_eV": 0.058, "slab_gap_eV": 2.793, "highest_filled_state_shares": {"O": 0.94, "Si": 0.0, "Hf": 0.03, "Ba": 0.01, "Te": 0.02}, "lowest_empty_state_shares": {"O": 0.44, "Si": 0.02, "Hf": 0.02, "Ba": 0.03, "Te": 0.49}, "threshold_shift_V": -0.606, "largest_force_left_eV_per_angstrom": 0.26, "dopants": {"Ba": {"effective_coordination_number": 4.65, "oxygen_bond_angstrom": 2.685, "share_of_its_oxygens_on_Si": 0.5, "share_of_its_oxygens_on_Hf": 0.43}, "Te": {"effective_coordination_number": 3.36, "oxygen_bond_angstrom": 1.934, "share_of_its_oxygens_on_Si": 0.2, "share_of_its_oxygens_on_Hf": 0.67}}, "Si_O_Si_bridges": 42, "oxygens_on_one_Si": 11, "O_O_bonds": 0}, "structure_from_the_learned_potentials": {"cell_angstrom": [10.5, 10.5, 30.0], "elements": "O O Si Si O O O O O Si O O O Si Si Si O O Si O Si O O Si O Si O Si O O O O O O O Si Si O Si O Si Si Si O O O Si Si O Si O O O O Si O O Si O O O O O O Si O O O O O Si O Hf O O O O Hf Hf Hf O O O O O Hf O Hf O Hf O O O O Hf Hf O O Hf O O O Hf Hf Hf O O O O Hf O O Hf O O Hf Hf O O O O O O O O Hf O Hf O O O O Hf O O O Hf Hf O Hf O O Hf O Ba Te O O O Ba O Te O O O Te O O Ba Ba Te O O O", "tags": "01011100010100111110101100111011011000000010000101000001101110110101001122121222111121212111222212121112122211222112112212211112111212212221121211111111111111111111", "positions_angstrom": [[4.548, 9.423, 6.318], [9.96, 3.553, 9.411], [1.286, 8.733, 8.927], [0.865, 2.594, 9.77], [3.564, 1.716, 11.046], [4.55, 9.922, 11.522], [8.358, 1.677, 8.488], [8.595, 7.397, 7.781], [8.01, 4.345, 7.593], [4.89, 6.967, 10.165], [7.079, 8.586, 5.828], [7.197, 9.759, 11.621], [4.397, 6.359, 8.705], [4.321, 5.8, 7.208], [5.893, 9.839, 10.62], [3.636, 0.583, 12.201], [8.678, 7.876, 12.74], [3.988, 6.609, 15.862], [8.882, 0.252, 16.0], [0.946, 1.65, 8.47], [9.373, 7.289, 9.19], [2.76, 8.645, 8.239], [6.138, 0.798, 9.832], [6.178, 4.38, 11.047], [8.089, 6.135, 5.602], [7.242, 4.876, 6.249], [8.93, 8.509, 10.152], [3.718, 2.748, 9.836], [6.084, 5.159, 14.937], [6.336, 0.711, 5.346], [5.683, 8.417, 9.855], [4.713, 3.779, 16.96], [6.229, 2.314, 7.385], [6.099, 5.951, 10.689], [4.152, 0.794, 13.661], [0.662, 1.818, 6.859], [0.393, 9.435, 6.252], [3.767, 2.085, 8.32], [6.037, 2.273, 5.788], [2.039, 2.406, 6.283], [8.977, 3.139, 8.057], [6.831, 1.205, 8.386], [0.802, 0.088, 11.435], [0.237, 0.528, 5.953], [6.647, 10.227, 7.765], [4.456, 2.57, 5.647], [3.451, 2.866, 6.902], [8.663, 9.093, 11.624], [1.895, 8.942, 5.81], [5.387, 3.899, 14.1], [9.952, 2.892, 6.774], [6.951, 3.549, 5.276], [3.434, 4.455, 7.185], [9.718, 8.455, 5.659], [8.378, 7.651, 6.194], [5.012, 3.667, 10.114], [2.208, 3.498, 9.906], [3.227, 8.516, 6.665], [9.93, 9.679, 16.578], [3.74, 7.006, 11.258], [2.045, 0.125, 12.469], [3.613, 6.975, 6.338], [6.047, 4.0, 12.59], [8.977, 5.922, 9.898], [6.135, 9.835, 6.268], [9.494, 1.603, 15.454], [0.512, 7.299, 9.104], [10.19, 4.534, 11.893], [0.296, 9.447, 7.865], [5.799, 5.492, 6.642], [9.176, 4.565, 10.719], [1.314, 9.624, 10.25], [1.449, 0.177, 23.194], [5.283, 8.931, 22.715], [3.964, 5.771, 18.569], [0.08, 0.181, 24.667], [1.341, 5.279, 19.117], [9.286, 1.926, 24.294], [1.448, 7.177, 23.193], [9.286, 8.925, 24.297], [5.969, 2.577, 14.897], [1.484, 7.058, 17.281], [1.393, 8.961, 19.087], [0.79, 0.232, 21.06], [5.329, 7.18, 24.673], [7.806, 7.179, 19.63], [8.14, 0.176, 24.722], [5.026, 1.959, 20.65], [2.56, 1.927, 22.91], [10.392, 5.378, 20.596], [3.97, 3.614, 20.405], [0.874, 2.45, 18.785], [0.081, 7.18, 24.668], [8.14, 3.677, 24.721], [4.033, 8.925, 24.298], [6.697, 7.177, 23.199], [2.342, 9.719, 16.345], [0.033, 5.433, 22.71], [0.027, 2.099, 20.591], [7.808, 1.927, 22.911], [6.472, 7.24, 21.114], [4.364, 0.87, 17.111], [4.938, 5.391, 20.5], [1.448, 3.677, 23.193], [5.057, 8.924, 20.478], [8.14, 7.176, 24.724], [5.329, 0.179, 24.672], [7.809, 5.428, 22.91], [1.614, 7.824, 14.281], [7.548, 0.115, 19.154], [7.811, 8.926, 22.911], [5.329, 3.679, 24.673], [4.032, 5.426, 24.299], [6.53, 5.455, 19.29], [1.176, 3.703, 21.161], [4.033, 1.926, 24.3], [0.829, 8.295, 16.001], [6.475, 8.757, 19.022], [0.034, 8.931, 22.71], [5.282, 5.432, 22.716], [1.268, 7.133, 20.923], [0.08, 3.678, 24.666], [2.888, 3.678, 24.721], [1.406, 3.942, 16.577], [4.018, 0.231, 20.292], [7.725, 3.72, 19.416], [9.269, 7.136, 20.954], [6.698, 0.176, 23.2], [6.454, 3.602, 21.069], [3.874, 8.767, 18.53], [8.15, 9.818, 14.722], [2.888, 0.176, 24.722], [2.439, 7.15, 19.051], [0.033, 1.932, 22.708], [2.562, 8.927, 22.907], [6.528, 0.115, 20.998], [9.285, 5.427, 24.295], [6.697, 3.677, 23.199], [5.282, 1.932, 22.715], [6.007, 2.173, 16.842], [3.939, 7.214, 20.651], [2.887, 7.177, 24.72], [0.087, 8.867, 20.573], [2.56, 5.427, 22.909], [9.356, 4.091, 15.871], [5.243, 5.642, 16.794], [7.704, 3.86, 10.665], [9.204, 3.735, 20.807], [7.536, 3.41, 17.409], [2.53, 1.993, 15.12], [0.548, 1.649, 11.012], [2.92, 10.371, 18.11], [8.933, 9.136, 19.445], [9.888, 10.078, 12.021], [6.206, 1.899, 19.012], [7.982, 7.94, 14.524], [7.577, 0.503, 17.05], [3.785, 3.963, 13.932], [2.102, 5.709, 12.703], [3.961, 8.634, 14.37], [2.182, 3.763, 18.266], [9.422, 7.167, 15.377], [8.974, 5.498, 19.001], [8.8, 1.585, 19.619]]}, "structure_after_r2SCAN": {"cell_angstrom": [10.5, 10.5, 30.0], "elements": "O O Si Si O O O O O Si O O O Si Si Si O O Si O Si O O Si O Si O Si O O O O O O O Si Si O Si O Si Si Si O O O Si Si O Si O O O O Si O O Si O O O O O O Si O O O O O Si O Hf O O O O Hf Hf Hf O O O O O Hf O Hf O Hf O O O O Hf Hf O O Hf O O O Hf Hf Hf O O O O Hf O O Hf O O Hf Hf O O O O O O O O Hf O Hf O O O O Hf O O O Hf Hf O Hf O O Hf O Ba Te O O O Ba O Te O O O Te O O Ba Ba Te O O O", "tags": "01011100010100111110101100111011011000000010000101000001101110110101001122121222111121212111222212121112122211222112112212211112111212212221121211111111111111111111", "positions_angstrom": [[4.548, 9.423, 6.318], [9.926, 3.565, 9.423], [1.286, 8.733, 8.927], [0.823, 2.601, 9.758], [3.568, 1.775, 11.062], [4.571, 10.026, 11.606], [8.358, 1.677, 8.488], [8.595, 7.397, 7.781], [8.01, 4.345, 7.593], [4.81, 7.053, 10.144], [7.079, 8.586, 5.828], [7.197, 9.861, 11.51], [4.397, 6.359, 8.705], [4.321, 5.8, 7.208], [5.835, 9.918, 10.614], [3.597, 0.647, 12.242], [8.532, 7.909, 12.63], [3.506, 6.649, 15.312], [8.152, 0.329, 15.642], [0.946, 1.65, 8.47], [9.376, 7.297, 9.193], [2.76, 8.645, 8.239], [6.066, 0.862, 9.794], [6.081, 4.47, 10.919], [8.089, 6.135, 5.602], [7.242, 4.876, 6.249], [8.931, 8.559, 10.084], [3.669, 2.779, 9.826], [5.751, 5.308, 14.682], [6.336, 0.711, 5.346], [5.584, 8.513, 9.833], [4.211, 4.041, 16.595], [6.229, 2.314, 7.385], [6.039, 6.062, 10.675], [3.965, 0.934, 13.736], [0.662, 1.818, 6.859], [0.393, 9.435, 6.252], [3.767, 2.085, 8.32], [6.037, 2.273, 5.788], [2.039, 2.406, 6.283], [8.977, 3.139, 8.057], [6.831, 1.205, 8.386], [0.762, 0.096, 11.413], [0.237, 0.528, 5.953], [6.647, 10.227, 7.765], [4.456, 2.57, 5.647], [3.451, 2.866, 6.902], [8.62, 9.133, 11.55], [1.895, 8.942, 5.81], [5.119, 4.011, 13.863], [9.952, 2.892, 6.774], [6.951, 3.549, 5.276], [3.434, 4.455, 7.185], [9.718, 8.455, 5.659], [8.378, 7.651, 6.194], [4.92, 3.77, 9.999], [2.154, 3.502, 9.874], [3.227, 8.516, 6.665], [9.223, 9.869, 16.335], [3.614, 7.104, 11.162], [1.994, 0.221, 12.429], [3.613, 6.975, 6.338], [5.963, 4.044, 12.448], [9.011, 5.944, 9.942], [6.135, 9.835, 6.268], [8.736, 1.583, 14.891], [0.512, 7.299, 9.104], [9.856, 4.434, 12.06], [0.296, 9.447, 7.865], [5.799, 5.492, 6.642], [9.053, 4.556, 10.736], [1.304, 9.634, 10.241], [0.882, 0.485, 22.84], [4.717, 9.239, 22.361], [3.469, 6.117, 18.173], [-0.486, 0.488, 24.313], [0.733, 5.639, 18.664], [8.719, 2.234, 23.941], [0.881, 7.485, 22.839], [8.719, 9.233, 23.943], [5.758, 2.748, 14.677], [1.258, 7.436, 16.855], [0.836, 9.269, 18.739], [0.254, 0.539, 20.691], [4.762, 7.488, 24.319], [7.272, 7.492, 19.295], [7.574, 0.484, 24.369], [4.464, 2.291, 20.314], [1.994, 2.235, 22.557], [9.843, 5.684, 20.244], [3.416, 3.918, 19.989], [0.223, 2.834, 18.376], [-0.485, 7.487, 24.314], [7.574, 3.985, 24.368], [3.466, 9.233, 23.944], [6.131, 7.485, 22.846], [1.586, 10.284, 16.224], [-0.533, 5.74, 22.356], [-0.518, 2.411, 20.241], [7.242, 2.235, 22.557], [5.92, 7.546, 20.756], [3.734, 1.182, 16.88], [4.408, 5.677, 20.141], [0.882, 3.985, 22.84], [4.525, 9.226, 20.144], [7.573, 7.484, 24.37], [4.762, 0.486, 24.318], [7.243, 5.736, 22.556], [1.287, 8.426, 14.148], [7.01, 0.41, 18.847], [7.245, 9.234, 22.557], [4.763, 3.986, 24.32], [3.466, 5.734, 23.946], [5.978, 5.749, 18.92], [0.63, 4.024, 20.784], [3.467, 2.233, 23.946], [0.297, 8.661, 15.754], [5.91, 9.05, 18.658], [-0.533, 9.239, 22.357], [4.716, 5.739, 22.362], [0.718, 7.432, 20.562], [-0.486, 3.986, 24.312], [2.321, 3.986, 24.368], [0.672, 4.191, 16.043], [3.464, 0.532, 20.018], [7.204, 4.044, 19.055], [8.723, 7.442, 20.629], [6.131, 0.484, 22.846], [5.888, 3.918, 20.709], [3.293, 9.174, 18.178], [7.344, 9.731, 14.558], [2.322, 0.484, 24.368], [1.932, 7.455, 18.72], [-0.533, 2.24, 22.355], [1.995, 9.235, 22.553], [5.983, 0.395, 20.656], [8.718, 5.734, 23.942], [6.13, 3.985, 22.846], [4.715, 2.24, 22.362], [5.465, 2.4, 16.601], [3.402, 7.519, 20.288], [2.321, 7.484, 24.367], [-0.473, 9.164, 20.249], [1.994, 5.735, 22.555], [8.512, 4.004, 15.018], [4.735, 5.868, 16.444], [7.575, 3.909, 10.485], [8.66, 4.031, 20.463], [7.025, 3.642, 17.089], [1.954, 2.233, 14.678], [0.456, 1.649, 10.975], [2.244, 10.784, 17.994], [8.373, 9.432, 19.148], [9.858, 10.074, 12.001], [5.667, 2.173, 18.704], [7.564, 7.872, 14.28], [6.905, 0.706, 16.719], [3.541, 4.025, 13.614], [2.1, 6.227, 13.019], [3.745, 9.269, 15.213], [1.458, 4.116, 17.734], [9.028, 7.323, 15.239], [8.412, 5.816, 18.697], [8.27, 1.858, 19.288]]}, "run_times": ["melt and quench of 2 cells with the learned potential PET-MAD, 64 runs (164 atoms): 2,436 to 5,922 s each on 4 vCPUs (AMD EPYC, Intel Xeon).", "r²SCAN relaxation, 127 runs (164 atoms): 134 to 1,048 s each on 16 vCPUs (AMD EPYC, Intel Xeon).", "HSE06 single point, 4 runs (164 atoms): 400 to 877 s each on 16 vCPUs (AMD EPYC, Intel Xeon)."]}